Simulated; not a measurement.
{"formula": "SmOBr", "space_group": "P4/nmm", "property": "one free layer's structure and bands, and the energy to peel it off the crystal", "method": {"name": "r²SCAN+rVV10, with HSE06 for the gap that is marked so", "program": "our DFT code", "known_error": "In our tests its exfoliation energies lay within the wide scatter of measurements for three crystals and 35% under the one measurement for a fourth, the gaps of 11 monolayers were on average a fifth narrower than tunnelling spectra give on a substrate (which itself narrows them), and the ionisation energies of three dichalcogenides were within 0.15 eV of the usual values on a substrate, so that with the narrow gaps their affinities came out 0.4 to 0.6 eV too large, while wide-gap BN's ionisation energy was 1.5 eV too small. Those tests were all without HSE06."}, "notes": ["The band edges leave out the 4f levels of Sm, which may really lie in the gap and set the ionisation energy or the affinity.", "The layer's values leave out spin–orbit coupling.", "The shortest contact between the crystal's layers is Br–Br.", "The layer was relaxed with about 14 Å of vacuum between its images, keeping its symmetry, and wasn't tested for distortions or unstable vibrations. Its cell is converged to about 0.3% by its stress, with any steps made between relaxations in fixed cells.", "The space group and the ground state are the bulk crystal's, as are the sizes of the errors in the later notes, though their warnings about the method hold for the layer too.", "The remaining notes are on the crystal's structure and ground state.", "Sm is calculated as trivalent, with its 4f electrons held in the core, so their moment and levels are left out. Its PAW file is pslibrary's, regenerated with an added f projector that was set by agreement with VASP.", "Sm's empty 4f level may really lie below the conduction band, and narrow the gap.", "The gap in r²SCAN+rVV10 is usually too narrow, unless a real 4f level lies inside it."], "caution": "Some of these results are doubtful; see the notes after them.", "values": {"exfoliation_energy_meV_per_Å2": 19.8, "exfoliation_energy_meV_per_atom": 51, "layer_band_gap_eV": 5.3, "layer_gap_is_direct": null, "layer_least_direct_gap_eV": 5.33, "layer_least_direct_gap_at": "Γ", "layer_band_gap_hse06_eV": 6.04, "layer_ionisation_energy_eV": 7.5, "layer_electron_affinity_eV": 2.19, "layer_magnetic_order_without_4f_moments": "none", "layer_thickness_between_outermost_nuclei_Å": 5.64, "layer_strain_when_freed_percent": -0.9, "layer_spacing_in_the_crystal_Å": 7.91, "shortest_contact_between_layers_Å": 3.69}, "structure": {"free_layer": {"layer_group_in_its_standard_setting": "p4/nmm", "cell": {"a": 3.903, "b": 3.903, "gamma": 90.0}, "columns": ["element", "x", "y", "height_Å"], "atoms": [["Sm", 0.5, 0.5, -1.183], ["Sm", 0.0, 0.0, 1.183], ["O", 0.0, 0.5, 0.0], ["O", 0.5, 0.0, 0.0], ["Br", 0.0, 0.0, -2.821], ["Br", 0.5, 0.5, 2.821]], "relaxed_in": "r²SCAN+rVV10"}, "bulk_crystal": {"origin_choice": 2, "cell": {"a": 3.94, "c": 7.909}, "sites": [["Sm", "2c", 0.25, 0.25, 0.1479], ["O", "2a", 0.75, 0.25, 0], ["Br", "2c", 0.25, 0.25, 0.6531]], "relaxed_in": "r²SCAN+rVV10", "starting_structure": "a measured one from the Crystallography Open Database"}}, "ground_state": {"method": "r²SCAN+rVV10", "program": "our DFT code", "energy_above_hull_meV_per_atom": 0, "magnetic_order_without_4f_moments": "none"}, "notes_on_the_results": {"notes": ["The layer's gap comes out indirect, with its valence top at Γ and its conduction bottom at a point 0.6 of the way from Γ to M, but by under 0.1 eV, too little for the method to settle.", "In HSE06, by our DFT code, at the same positions and without spin–orbit coupling, the layer's gap is 6.04 eV, direct or nearly so. The crystal's gap in HSE06 is 5.59 eV."]}, "run_times": {"this_property": ["Our DFT code, r²SCAN+rVV10 single point, 4 runs (6 atoms): from 4 s (144 k-points) to 8 s (36 k-points, cell with vacuum) on 4 vCPUs (AMD EPYC), summing to 24 s.", "Our DFT code, r²SCAN+rVV10 relaxation in a fixed cell, 3 runs (6 atoms, 36 k-points, cell with vacuum): from 7 s (4 steps) to 10 s (5 steps) on 4 vCPUs (AMD EPYC), summing to 26 s.", "Our DFT code, r²SCAN+rVV10 single point with band energies, 2 runs (6 atoms, 36 k-points, cell with vacuum): 5 s (bands at 14 k-points) and 12 s (bands at 41 k-points) on 4 vCPUs (AMD EPYC).", "Our DFT code, HSE06 single point with band energies, 2 runs (6 atoms): 21 s (75 k-points, bands at 2 k-points) and 27 s (25 k-points, bands at 3 k-points, cell with vacuum) on 16 vCPUs (AMD EPYC).", "Together these used 17 vCPU-minutes."]}}